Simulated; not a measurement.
{"conductor": "Re (hcp)", "space_group": "P6_3/mmc (194)", "shape": "a free-standing wire along [0001]", "atoms_in_the_bare_cut's_repeat": "Re10", "nominal_diameter_nm_at_r²SCAN's_lattice": 0.65, "series": ["The wires of Re (hcp) along [0001]"], "about": "The ballistic conductance counts the channels that are open along the current, with the atoms at rest. It's the most that this perfect periodic structure could pass, with ideal contacts, and isn't a resistivity: a real line conducts far less once it's longer than a mean free path, and roughness can scatter its surface's states most.", "method": "Plane-wave PAW DFT in VASP, in r²SCAN, PBEsol, RPBE and PBEsol+SOC, at 450 eV, with the datasets Re, about 11 Å of vacuum and no dipole correction. The structure is r²SCAN's, and in PBEsol and RPBE it's scaled evenly to that method's own bulk volume, without being relaxed again. PBEsol+SOC adds spin–orbit coupling to PBEsol's converged potential, without further self-consistency. The self-consistent run, which gives the work function, has a Gaussian smearing of 0.06 eV, and k-points that span 60 Å or more. In its fixed potential we took the bands and their slopes at 67 k-points in r²SCAN, on a mesh that is 5 times as fine near the Fermi level. Our own script then continued each level linearly across its cell of that mesh, found the chemical potential at 300 K, and averaged the number of open channels over the electrons' energies. The bulk's values are calculated likewise, along the same direction. The nominal diameter and cross-section are those of a cylinder that holds the conductor's atoms at the bulk's mean volume for an atom. The excess energy is at 0 K, over as much of the bulk crystal as its atoms make. 1 fΩ m² is 10⁻¹⁵ Ω m², and one quantum is 77.5 µS.", "structure_found_by": "Of the round cuts of about this diameter through the crystal, we took the one that breaks the fewest bonds for its girth, by a count of bonds and not by DFT. It keeps r²SCAN's bulk lattice along its axis, in the shortest repeat. PBEsol relaxed all its atoms, both as cut and from a shaken start with no symmetry. The shaken one ended no lower, to within 5 meV, so r²SCAN then relaxed the other. Longer repeats and other packings weren't searched, so it needn't be the lowest form, and a real wire might reconstruct or break up. r²SCAN's relaxation has 0.1 eV of smearing, and k-points that span 80 Å or more. With those it also tried a start with parallel moments and one with mixed signs. No moment of 0.1 μB stayed that lowers the cell by 3 meV, so the final runs start with no spin. r²SCAN was also searched again with its final run's settings, from parallel and mixed moments, and the lowest settled state is taken if it's over 3 meV lower, in that method alone and with no further relaxation.", "tests": "Our sums gave free electrons' exact conductance within 1% in one, two and three dimensions, but they can miscount at a node or a small gap, usually upwards, unless the mesh there is very fine. Several metals' bulk conductances are within about 1% of those that a second code, our DFT code, gave by another method, and CoSi's and CuAl2's within 3%. A finer mesh moved most tested bulks' by at most about 1%. In six wires, of Cu, Ru, Mo, NiAl, CoSi and NbAs, a cutoff of 600 eV, 5 Å more vacuum or denser k-points in the self-consistent run moved r²SCAN's conductance by at most 1.3%, its excess energy by 0.2% and its work function by 0.09 eV (2%). Two other settings matter more. ", "lab_check": "The conductance hasn't been checked against measurements. The work functions missed our check, on 24 clean faces of ten elements, in films of 1.5 nm or more, against Derry, Kern and Worth's recommended values (as arXiv:1902.07811 quotes them). On average r²SCAN's were 0.28 eV (5.9%) off, PBEsol's 0.20 eV (4.2%) and RPBE's 0.41 eV (8.7%), mostly too low, where our mark was 5%. Their changes between faces were 38 to 43% off, against a mark of 35%, though about 89% had the right sign.", "results": {"r²SCAN": {"ballistic_conductance_along": {"[0001]": {"in_quanta_of_2e2_over_h": 6.0, "per_area_of_the_cross_section_per_fOhm_m2": 1.41, "the_bulk's_per_fOhm_m2": 1.51, "over_the_bulk's": 0.933, "quanta_with_the_chemical_potential_shifted_by_eV": {"-0.2": 6.32, "-0.1": 5.94, "+0.1": 6.01, "+0.2": 6.04}, "conductivity_over_the_bulk's_if_all_states_had_one_lifetime": 0.742}}, "density_of_states_at_the_chemical_potential_per_eV_and_atom_of_the_conductor": 0.76, "the_bulk's_density_of_states": 0.708, "work_function_eV": 4.3, "excess_energy_eV_per_atom": 1.954, "excess_energy_per_nominal_surface_J_m2": 3.45}, "PBEsol": {"lengths_scaled_by": 0.9967, "ballistic_conductance_along": {"[0001]": {"in_quanta_of_2e2_over_h": 6.02, "per_area_of_the_cross_section_per_fOhm_m2": 1.42, "the_bulk's_per_fOhm_m2": 1.54, "over_the_bulk's": 0.928, "quanta_with_the_chemical_potential_shifted_by_eV": {"-0.2": 7.49, "-0.1": 6.61, "+0.1": 6.0, "+0.2": 6.05}, "conductivity_over_the_bulk's_if_all_states_had_one_lifetime": 0.719}}, "density_of_states_at_the_chemical_potential_per_eV_and_atom_of_the_conductor": 0.837, "the_bulk's_density_of_states": 0.742, "work_function_eV": 4.37, "excess_energy_eV_per_atom": 2.063, "excess_energy_per_nominal_surface_J_m2": 3.66}, "RPBE": {"lengths_scaled_by": 1.0086, "ballistic_conductance_along": {"[0001]": {"in_quanta_of_2e2_over_h": 6.01, "per_area_of_the_cross_section_per_fOhm_m2": 1.39, "the_bulk's_per_fOhm_m2": 1.49, "over_the_bulk's": 0.932, "quanta_with_the_chemical_potential_shifted_by_eV": {"-0.2": 7.12, "-0.1": 6.4, "+0.1": 6.0, "+0.2": 6.05}, "conductivity_over_the_bulk's_if_all_states_had_one_lifetime": 0.723}}, "density_of_states_at_the_chemical_potential_per_eV_and_atom_of_the_conductor": 0.889, "the_bulk's_density_of_states": 0.775, "work_function_eV": 4.17, "excess_energy_eV_per_atom": 1.736, "excess_energy_per_nominal_surface_J_m2": 3.01}, "PBEsol+SOC": {"lengths_scaled_by": 0.9967, "ballistic_conductance_along": {"[0001]": {"in_quanta_of_2e2_over_h": 6.09, "per_area_of_the_cross_section_per_fOhm_m2": 1.44, "the_bulk's_per_fOhm_m2": 0.994, "over_the_bulk's": 1.45, "quanta_with_the_chemical_potential_shifted_by_eV": {"-0.2": 4.37, "-0.1": 5.74, "+0.1": 6.1, "+0.2": 5.93}, "conductivity_over_the_bulk's_if_all_states_had_one_lifetime": 1.09}}, "density_of_states_at_the_chemical_potential_per_eV_and_atom_of_the_conductor": 0.944, "the_bulk's_density_of_states": 0.667}}, "agreement_on_the_conductance_per_area": {"[0001]": {"range_across_methods_as_percent_of_their_mean": 4, "it_is": "above the bulk's in some methods, and below it in others"}}, "inside_the_wire": {"about": "In r²SCAN. The shares of the conductance along [0001] weigh each state by its projections on the atoms' spheres, which favour d orbitals.", "a_bond_joins_atoms_of_the_ideal_cut_within_A": 3.29, "percent_of_the_bulk's_bonds_lost": 40, "mean_change_in_a_bond's_length_percent": -3.9, "widest_distance_across_between_nuclei_A": 5.3, "percent_of_atoms_that_lost_a_bond": 100, "percent_of_the_conductance_on_those": 100}, "structure_in_r²SCAN": {"repeat_A": [[4.462, 0.0, 0.0]], "currents'_directions": {"[0001]": [1.0, 0.0, 0.0]}, "atoms_A": [["Re", 3.346, 3.524, 6.856], ["Re", 1.116, 4.826, 7.607], ["Re", 3.346, 6.119, 6.647], ["Re", 1.115, 3.709, 5.256], ["Re", 1.115, 2.231, 7.816], ["Re", 3.346, 4.641, 9.207], ["Re", 3.346, 4.724, 4.619], ["Re", 1.116, 6.163, 5.45], ["Re", 1.115, 3.626, 9.843], ["Re", 3.346, 2.187, 9.013]]}, "run_times": ["r²SCAN relaxation of a bulk crystal, in VASP, 2 runs (2 atoms): 23 to 32 s each on 16 vCPUs (AMD EPYC).", "r²SCAN bands of a bulk crystal, in VASP (2 atoms): 216 s on 16 vCPUs (AMD EPYC).", "PBEsol relaxation of a bulk crystal, in VASP, 2 runs (2 atoms): 10 to 29 s each on 16 vCPUs (AMD EPYC).", "PBEsol bands of a bulk crystal, in VASP (2 atoms): 91 s on 16 vCPUs (Intel Xeon).", "RPBE relaxation of a bulk crystal, in VASP, 2 runs (2 atoms): 10 to 31 s each on 16 vCPUs (AMD EPYC, Intel Xeon).", "RPBE bands of a bulk crystal, in VASP (2 atoms): 67 s on 16 vCPUs (AMD EPYC).", "PBEsol bands with spin–orbit coupling of a bulk crystal, in VASP (2 atoms): 320 s on 16 vCPUs (Intel Xeon).", "PBEsol relaxation of a wire, in VASP, 2 runs (10 atoms): 113 to 189 s each on 16 vCPUs (AMD EPYC, Intel Xeon).", "r²SCAN relaxation of a wire, in VASP (10 atoms): 423 s on 16 vCPUs (AMD EPYC).", "r²SCAN single point of a wire, in VASP, 4 runs (10 atoms): 451 to 913 s each on 16 vCPUs (AMD EPYC, Intel Xeon).", "r²SCAN bands of a wire, in VASP (10 atoms): 1,557 s on 16 vCPUs (AMD EPYC).", "r²SCAN single point of a bulk crystal, in VASP (2 atoms): 29 s on 16 vCPUs (AMD EPYC).", "PBEsol bands of a wire, in VASP (10 atoms): 953 s on 16 vCPUs (AMD EPYC).", "PBEsol single point of a bulk crystal, in VASP (2 atoms): 17 s on 16 vCPUs (AMD EPYC).", "RPBE bands of a wire, in VASP (10 atoms): 524 s on 16 vCPUs (AMD EPYC).", "RPBE single point of a bulk crystal, in VASP (2 atoms): 21 s on 16 vCPUs (Intel Xeon).", "PBEsol bands with spin–orbit coupling of a wire, in VASP (10 atoms): 2,656 s on 16 vCPUs (AMD EPYC)."]}